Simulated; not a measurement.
{"formula": "RbAgSe", "space_group": "P-6m2", "property": "Bader charges", "method": {"name": "r²SCAN+rVV10, with Bader's analysis of the density", "program": "our DFT code", "known_error": "In our tests on over 100 crystals, our DFT code's and VASP's mean charges of an element differed by 0.01 e in the median, and by about 0.3 e at most, in perchlorates, where our DFT code's match a calculation with all the electrons."}, "notes": ["A Bader charge is not an oxidation state: in a salt it's usually smaller, and in an alloy it also counts how the atoms share the space.", "Our own script averages the atoms' charges, and gives any maximum of the density on a bond between two like atoms of a non-metal or metalloid to those atoms.", "The remaining notes are on the crystal's structure and ground state.", "r²SCAN+rVV10 puts Cu's and Ag's filled d levels too high, so such a compound's gap is typically 0.6 to 1.1 eV too narrow, and can close."], "structure": {"cell": {"a": 4.525, "c": 4.906}, "sites": [["Rb", "1a", 0, 0, 0], ["Ag", "1d", "1/3", "2/3", 0.5], ["Se", "1f", "2/3", "1/3", 0.5]], "relaxed_in": "r²SCAN+rVV10", "starting_structure": "a calculated one from the Alexandria database"}, "values": {"mean_charges_e": {"Rb": 0.78, "Ag": 0.13, "Se": -0.91}, "mean_basin_volumes_Å3": {"Rb": 27.3, "Ag": 25.9, "Se": 33.9}}, "ground_state": {"method": "r²SCAN+rVV10", "program": "our DFT code", "energy_above_hull_meV_per_atom": 9, "magnetic_order": "none"}, "notes_on_the_results": {"notes": ["The remaining notes are on the crystal's structure and ground state.", "The crystal lies 9 meV per atom above another structure of this formula, one from our own calculations in space group P6_3/mmc."]}, "run_times": {"this_property": ["Our DFT code, r²SCAN+rVV10 single point with Bader charges (3 atoms, 8×8×8 k-mesh): 18 s on 4 vCPUs (Intel Xeon)."]}}